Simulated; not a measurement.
{"formula": "Ba3ZnMo2O9", "space_group": "C2", "property": "magnetic ground state among collinear orders", "method": {"name": "r²SCAN+U (U = 2.7 eV on Mo)", "program": "dft", "known_error": "On oxides and halides with a U in our tests, it told rightly whether a magnet has a net moment or is an antiferromagnet in 158 of 184, missed measured ordered moments by 0.3 μB on average, and gave an order to 10 of 11 that really have none. Its competing phases and elements may have used any of our builds. Put on one zero, their energies agreed within 0.13 meV per atom in nine of ten, but about one magnetic run in fifty ended in another state."}, "notes": ["The moments are spins alone, and a site's is that within a sphere whose radius is about 0.4 of its atom's shortest bond. That holds only a third to three quarters of a 4d or 5d ion's spin.", "A label such as O3 counts that element's sites, in the structure's order.", "The gap in r²SCAN+U may be too narrow, but a U on Mo or W can also open a gap in a crystal that is really a metal.", "A U can give moments to a compound with one d electron that really has none, as it does the metal SrVO₃, and VO₂, whose ions really pair.", "With a U, an order of the d orbitals can distort a crystal far more than it really does."], "caution": "Some of these results are doubtful; see the notes after them.", "structure": {"cell": {"a": 10.031, "b": 5.724, "c": 7.063, "beta": 90.77}, "sites": [["Ba", "2a", 0, 0, 0], ["Ba", "4c", 0.1664, 0.505, 0.3381], ["Zn", "2b", 0, 0.9985, 0.5], ["Mo", "4c", 0.166, 0.5052, 0.8264], ["O", "2a", 0, 0.5015, 0], ["O", "4c", 0.0867, 0.7478, 0.6749], ["O", "4c", 0.0886, 0.2651, 0.6827], ["O", "4c", 0.1722, 0.0092, 0.3275], ["O", "4c", 0.2469, 0.7272, 0.0016]], "relaxed_in": "r²SCAN+U (U = 2.7 eV on Mo)", "starting_structure": "a calculated one from the Alexandria database"}, "values": {"magnetic_order": "antiferromagnetic", "kind_of_order_is_decided_in_this_method": true, "net_moment_μB_per_formula_unit": 0.0, "site_moments_μB": {"Mo": [0.49, -0.49], "O3": [0.04, -0.04], "O2": [0.04, -0.04], "O4": [0.05, -0.05]}, "list_of_orders": [{"order": "the ground state's order (spins opposed in none of the Mo–Mo pairs at 4.12 Å, all at 4.16 Å and all at 5.65 Å)", "energy_meV_per_magnetic_atom": -4.6}, {"order": "spins opposed in all of the Mo–Mo pairs at 4.12 Å, none at 4.16 Å and all at 5.65 Å", "energy_meV_per_magnetic_atom": -3.2}, {"order": "spins opposed in none of the Mo–Mo pairs at 4.12 Å, all at 4.16 Å and none at 5.65 Å", "energy_meV_per_magnetic_atom": -2.8}, {"order": "spins opposed in all of the Mo–Mo pairs at 4.12 Å, none at 4.16 Å and none at 5.65 Å", "energy_meV_per_magnetic_atom": -1.3}, {"order": "parallel spins", "energy_meV_per_magnetic_atom": 0}, {"order": "spins opposed in all of the Mo–Mo pairs at 4.12 Å, all at 4.16 Å and none at 5.65 Å", "energy_meV_per_magnetic_atom": 15.9}]}, "ground_state": {"method": "r²SCAN+U", "program": "dft", "energy_above_hull_meV_per_atom": 14}, "notes_on_the_results": {"notes": ["By their coarse meshes of k-points, the list's energies can be several meV off.", "The crystal's relaxation began in space group P-3m1 with 15 atoms in the primitive cell, and didn't keep that symmetry.", "Spins are parallel out to 4.12 Å, and opposed in all of the Mo–Mo pairs at 4.16 Å and in all at 5.65 Å. The spins form (100) layers 1.7 to 3.3 Å apart, two up and two down. The pairs that O bridges at over 140° are Mo–O–Mo at 4.12 Å (174°), all parallel; and Mo–O–Mo at 4.16 Å (179°), all opposed.", "This is the lowest state found from ten collinear starts. The list's distances and energies, per Mo, are from rougher runs with fewer k-points, on the structure relaxed from parallel spins. With the two compared states relaxed and with the full k-points, this state lies 4.7 meV per Mo below parallel spins. The list leaves out further states, from +1.7 up.", "The electrons with a U may settle in several states, and this is the lowest that a search found in this cell. The orbitals with a U have less symmetry than the starting structure, and the atoms were free to follow. A run that starts from free atoms' orbitals, with high parallel spins, ends instead in a metal. That lies 5 meV per atom above the lowest state that a search of the orbitals finds, with both on a starting guess that a learned potential had relaxed and DFT hadn't."]}}